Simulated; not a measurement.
{"formula": "MnCrSbF6", "space_group": "C2/c", "property": "relaxed structure and formation energy", "method": {"name": "r²SCAN+U (U = 1.7 eV on Mn and 1 eV on Cr)", "program": "dft", "known_error": "On oxides and halides with a U in our tests, it missed measured formation enthalpies by 0.03 eV per atom and volumes by 1% on average. Its competing phases and elements may have used any of our builds. Put on one zero, their energies agreed within 0.13 meV per atom in nine of ten, but about one magnetic run in fifty ended in another state."}, "notes": ["DFT took every step of the relaxation. No distortion of lower symmetry was looked for, except any that an order of spins or orbitals brings, so the crystal may be unstable against one.", "The values with spin–orbit coupling rest on a further run, with no atom moved and the spins started along c. All the others leave it out.", "The hull is built from a list of measured and predicted phases of these elements, in the same method. Most of those were relaxed by a learned potential and then loosely by DFT, which in a few left the potential's cell as it was.", "The energies of the metals with a U, and of O₂, F₂ and Cl₂, each have a shift that is fitted to measured formation enthalpies.", "In our tests on fluorides of Cr and Co, the method favoured the metal's higher valence by about 0.2 eV per metal atom, which bears on the energy above the hull.", "A label such as F1 counts that element's sites, in the structure's order.", "Through its 6 F, Mn shares edges with 3 Cr, and corners with 4 Sb. Through its 6 F, Cr shares edges with 3 Mn, and corners with 4 Sb. Through its 4 F, Sb shares corners with 4 Mn and 4 Cr.", "The formation energy is relative to Mn's fitted energy, Cr's fitted energy, rhombohedral Sb and F₂'s fitted energy.", "Its gap is called direct or indirect in the zone of the magnetic cell, which is twice as large as the crystal's primitive cell and folds its bands.", "In our tests on five chlorides and bromides, the gap in r²SCAN with a U was up to 1.5 eV too narrow. We have tested no fluoride, whose gap may be several eV too narrow.", "r²SCAN+U can choose the wrong magnetic order, or give one to a crystal that really has none.", "With a U, an order of the d orbitals can distort a crystal far more than it really does."], "caution": "Some of these results are doubtful; see the notes after them.", "values": {"formation_energy_eV_per_atom": -2.401, "energy_above_hull_meV_per_atom": 306, "band_gap_eV": 1.34, "gap_is_direct": false, "least_direct_gap_eV": 1.37, "density_g_per_cm3": 3.88, "volume_Å3_per_atom": 16.29, "magnetic_order": "antiferromagnetic", "kind_of_order_is_decided_in_this_method": true, "net_moment_μB_per_formula_unit": 0.0, "formation_energy_with_spin_orbit_eV_per_atom": -2.398, "band_gap_with_spin_orbit_eV": 1.26, "dimensions_of_bonding": 3, "is_polar": false, "nearest_neighbours_Å": {"Cr–F": 1.94, "Mn–F": 2.08, "Sb–F": 2.21}, "neighbours": {"Mn": "6 F (2 at 2.08, 2 at 2.09 and 2 at 2.23 Å) [MnF₆ octahedron, angles 76 to 96°]", "Cr": "6 F (2 at 1.94, 2 at 2.03 and 2 at 2.49 Å) [CrF₆ octahedron, uneven bonds, angles 78 to 101°]", "Sb": "4 F (2 at 2.21 and 2 at 2.28 Å) [SbF₄ square]", "F1": "1 Cr at 1.94 Å and 1 Mn at 2.08 Å (Cr–F–Mn 100°)", "F2": "1 Mn at 2.09 Å, 1 Sb at 2.21 Å (Mn–F–Sb 147°) and 1 Cr at 2.49 Å", "F3": "1 Cr at 2.03 Å, 1 Mn at 2.23 Å and 1 Sb at 2.28 Å"}, "shortest_distances_of_other_pairs_Å": {"Mn–Cr": 3.09, "Mn–Sb": 3.92, "Cr–Sb": 3.98}, "lowest_mixture_of_other_formulas": [{"formula": "CrF3", "space_group": "R-3c", "share_of_atoms": 0.444, "formation_energy_eV_per_atom": -3.044, "structure_is_from": "the Materials Project"}, {"formula": "MnF2", "space_group": "P4_2/mnm", "share_of_atoms": 0.333, "formation_energy_eV_per_atom": -2.953, "structure_is_from": "the Materials Project"}, {"formula": "SbF3", "space_group": "Ama2", "share_of_atoms": 0.148, "formation_energy_eV_per_atom": -2.497, "structure_is_from": "the Materials Project"}, {"formula": "Sb", "share_of_atoms": 0.074}], "energy_above_that_mixture_meV_per_atom": 306, "lower_form_from_a_second_start": {"space_group": "C2/c", "cell": {"a": 5.732, "b": 9.703, "c": 10.942, "beta": 100}, "sites": [["Mn", "4e", 0, 0.2767, 0.25], ["Cr", "4e", 0, 0.6136, 0.25], ["Sb", "4a", 0, 0, 0], ["F", "8f", 0.3233, 0.3747, 0.6251], ["F", "8f", 0.2845, 0.2496, 0.1623], ["F", "8f", 0.3193, 0.0425, 0.6541]]}}, "structure": {"cell": {"a": 6.054, "b": 9.086, "c": 10.884, "beta": 101.6}, "sites": [["Mn", "4e", 0, 0.3408, 0.25], ["Cr", "4e", 0, 0.6807, 0.25], ["Sb", "4a", 0, 0, 0], ["F", "8f", 0.0865, 0.4794, 0.6512], ["F", "8f", 0.1024, 0.1837, 0.1323], ["F", "8f", 0.1389, 0.1649, 0.654]], "relaxed_in": "r²SCAN+U (U = 1.7 eV on Mn and 1 eV on Cr)", "before_relaxation": {"source": "a calculated one from the Alexandria database", "space_group": "P-31c", "cell": {"a": 5.661, "c": 9.988}, "sites": [["Mn", "2c", "1/3", "2/3", 0.25], ["Cr", "2d", "2/3", "1/3", 0.25], ["Sb", "2b", 0, 0, 0], ["F", "12i", 0.027, 0.3373, 0.1304]]}}, "notes_on_the_results": {"notes": ["The crystal's relaxation began in space group P-31c with 18 atoms in the primitive cell, and didn't keep that symmetry.", "Started from a learned potential's guess instead, DFT relaxes the crystal into another form, with space group C2/c and 16.65 Å³ per atom, which is 9 meV per atom lower. That form is antiferromagnetic, with moments of up to 4.19 μB within atomic spheres.", "Neighbours in that form: Mn has 6 F (2 at 2.05, 2 at 2.14 and 2 at 2.21 Å) [MnF₆ octahedron, angles 75 to 103°]. Cr has 6 F (2 at 1.94, 2 at 2.02 and 2 at 2.49 Å) [CrF₆ octahedron, uneven bonds, angles 77 to 100°]. Sb has 4 F (2 at 2.20 and 2 at 2.30 Å) [SbF₄ square]. F1 has 1 Mn at 2.14 Å, 1 Sb at 2.20 Å (Mn–F–Sb 124°) and 1 Cr at 2.49 Å. F2 has 1 Cr at 1.94 Å and 1 Mn at 2.05 Å (Cr–F–Mn 110°). F3 has 1 Cr at 2.02 Å, 1 Mn at 2.21 Å and 1 Sb at 2.30 Å. The shortest Mn–Cr distance is 3.27 Å, Cr–Sb 3.77 Å and Mn–Sb 3.83 Å.", "The other values and the later notes are of the crystal, and not of that form.", "Another structure of this formula, one from Alexandria in space group C2/c too but with its atoms arranged differently, lies 9 meV per atom below the crystal. That structure has a formation energy of −2.410 eV per atom and 16.6 Å³ per atom, and is listed with 18 atoms in its primitive cell. On its own mesh of k-points, that structure's gap is 1.3 eV in r²SCAN+U (a full calculation may find another magnetic order, and a gap that differs by about 1 eV).", "Occupations of the d shells' natural orbitals, out of 1 for each spin, with U = 1 eV on Cr and 1.7 eV on Mn: Mn, majority 1.00 × 3, 0.99 × 2 and minority 0.08, 0.06, 0.03, 0.02 × 2; Cr, majority 0.99 × 2, 0.98, 0.94, 0.18 and minority 0.14, 0.06, 0.05, 0.04, 0.03.", "The electrons with a U may settle in several states, and this is the lowest that a search found in this cell. The orbitals with a U have less symmetry than the starting structure, and the atoms were free to follow."]}, "run_times": {"relaxation_and_ground_state": ["The learned potential PET-OMat, first guess at the structure, which DFT may not use (18 atoms): 9 s on 4 vCPUs (AMD EPYC).", "r²SCAN+U single point, 28 runs (18 atoms, spin-polarised): from 14 s to 51 s (both of those: 48 k-points) on 4 vCPUs (AMD EPYC), summing to 12 min.", "r²SCAN+U single point, 69 runs (spin-polarised): from 7 s (36 atoms, 21 k-points, light settings) to 79 s (36 atoms, 168 k-points) on 16 vCPUs (AMD EPYC), summing to 22 min.", "r²SCAN+U search for the lowest filling of the orbitals, 6 runs (spin-polarised, light settings): from 26 s (36 atoms, 4 k-points) to 7.7 min (18 atoms, 12 k-points) on 4 vCPUs (AMD EPYC), summing to 12 min.", "r²SCAN+U relaxation, 13 runs (spin-polarised): from 11 s (18 atoms, 32 k-points, 2 steps) to 2.0 min (36 atoms, 72 k-points, 11 steps) on 16 vCPUs (AMD EPYC), summing to 11 min.", "r²SCAN+U single point with band energies, 4 runs (36 atoms, spin-polarised): from 21 s (12 k-points, bands at 15 k-points) to 76 s (72 k-points, bands at 75 k-points) on 16 vCPUs (AMD EPYC), summing to 3.3 min.", "r²SCAN+U+SOC single point with band energies (36 atoms, 12 k-points, bands at 15 k-points): 71 s on 16 vCPUs (AMD EPYC).", "Together these used 12 vCPU-hours."]}}